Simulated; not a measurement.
{"formula": "La4ZnTe3", "space_group": "Cmmm", "property": "optical response and colour of a metal", "method": {"name": "r²SCAN+rVV10", "program": "dft", "known_error": "In our tests on 21 metals, its reflectance near 633 nm missed the measured one by 4 percentage points in the median, but by 19 to 28 in copper, TiN and AuAl₂, and in an earlier test by 38 in VN."}, "notes": ["The spectrum is that of independent particles, without local fields or spin–orbit coupling. The free electrons' damping isn't calculated, but taken as 0.1 eV. The transitions between bands are smeared by 0.1 eV, and their lifetimes, which would smooth peaks and dips, are left out.", "A reflectance is a flat surface's at normal incidence, and the colour is that of its mirror reflection in daylight. They and ε are means over polarisations. The film is free-standing and has that mean ε, and the sunlight is AM1.5G. The sphere is far smaller than the wavelength, and a value for a range is a mean over photon energy. The dip is the lowest clear local minimum from 390 to 750 nm, and its place is only rough.", "r²SCAN+rVV10 misplaces the f levels of La, so the transitions from or to them are unreliable.", "The lowest plasmon is taken as the first energy at which ε₁ rises through zero with an ε₂ under 2, or under 5 if that zero is sharp. The strongest peak of energy loss can lie far higher. Over 8 eV ε₁ often grazes zero, so the plasmon can be many eV wide, and another zero could have counted. Its energy hasn't been tested against measurement."], "structure": {"cell": {"a": 9.316, "b": 12.858, "c": 4.414}, "sites": [["La", "4g", 0.2628, 0, 0], ["La", "4j", 0, 0.2569, 0.5], ["Zn", "2c", 0.5, 0, 0.5], ["Te", "2d", 0, 0, 0.5], ["Te", "4e", 0.25, 0.25, 0]], "relaxed_in": "r²SCAN+rVV10", "starting_structure": "a calculated one from the Alexandria database"}, "values": {"unscreened_plasma_energy_of_free_electrons_eV": 2.06, "least_unscreened_plasma_energy_over_polarisations_eV": 1.79, "polarisation_of_plasmon_and_onset": "along a", "lowest_plasmon_eV": 10.72, "interband_onset_eV": null, "reflectance_percent": {"450 nm": 23, "550 nm": 21, "633 nm": 33, "650 nm": 36}, "permittivity_at_633_nm": {"ε1": -0.33, "ε2": 5.1}, "dip_in_reflectance": {"wavelength_nm": 510, "reflectance_percent": 16}, "interband_ε2": {"0.5 eV": 44, "0.75 eV": 32, "1 eV": 25, "1.25 eV": 17, "1.5 eV": 10, "2 eV": 4.9, "3 eV": 5.8, "5 eV": 6.9}, "plasmonic_quality_−ε1/ε2_at_633_nm": 0.06, "colour_CIELAB": {"L*": 55, "a*": 16, "b*": 1, "C*": 16}, "sunlight_absorbed_by_an_opaque_piece_percent": 57, "daylight_through_a_10_nm_film_percent": 66, "width_of_hyperbolic_range_eV": 0.0, "absorption_of_a_small_sphere_in_water_um2_per_um3": {"400 to 700 nm": 19, "700 to 1350 nm": 12}, "mean_interband_ε2_from_800_to_2500_nm": 24}, "ground_state": {"method": "r²SCAN+rVV10", "program": "dft", "energy_above_hull_meV_per_atom": 28, "magnetic_order": "none"}, "notes_on_the_results": {"notes": ["The free electrons' plasma energy is 2.06 eV (2.5 along a, 1.8 along b and 1.8 along c). The plasmon is given for light polarised along a, where the crystal conducts best. That polarisation's ε₁ first rises through zero at 0.78 eV, but with an ε₂ of 19 that is too damped to count as a plasmon. The lowest zero that is sharp, or has little loss, is the plasmon at 10.72 eV.", "Up to 8 eV, the mean ε₂ of the transitions between bands has local peaks of 8.7 at 4.5 eV and 7.9 at 5.9 eV. For light polarised along a, the ε₂ of the transitions between bands is already over 1 at 0.3 eV, the lowest energy that is looked at, so no onset is given. A clear window, in which it stays under 1 just above the plasmon, is looked for only where the plasmon lies under 5 eV.", "At 633 nm, by axis, ε is −0.53 + 4.4i along a, −0.97 + 5.7i along b and 0.51 + 5.3i along c. Depending on the polarisation, it reflects 32% along a, 37% along b and 30% along c, a contrast of 8 points by the unrounded values.", "Between 0.5 and 5 eV, a small sphere of it in water absorbs with its most prominent peak at 1.90 eV, where its cross-section for each volume is 30 μm² per μm³ and ε is −1.1 + 4.8i for the polarisation that absorbs most. By 5 eV that cross-section has risen further, to 55. The sphere's plasmon needs ε₁ near −3.5 and a small ε₂.", "From 0.3 eV, the lowest energy that is looked at, to 0.97 eV, ε₁ is negative for one polarisation and positive for another, and that is the widest of several such stretches. But to count as hyperbolic it has to be larger in size than ε₂ in both, and no such range is 0.05 eV wide. Within that stretch it comes nearest at 0.30 eV, where ε is −30 + 90i along a, −4.4 + 62i along b and 13 + 91i along c."]}, "run_times": {"this_property": ["r²SCAN+rVV10 single point with independent-particle optics (8 atoms, 240 k-points, 120-point k-mesh for the optics, 172 bands, k·p interpolation between the k-points): 2.2 min on 4 vCPUs (AMD EPYC)."]}}